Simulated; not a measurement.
{"title": "Co-reactant's ligand exchange, on AlN(10-10), with one NH₂ on each top Al and one H on each top N: first AlEt₃ monomer binds at N–H and loses Et as C₂H₆; and in this step NH₃ replaces the grafted group's Et with NH₂, releasing C₂H₆", "sort": "co-reactant's ligand exchange", "process": "Steps of this sort occur in a co-reactant's half-cycle of atomic layer deposition. These molecules and this surface are one of many combinations that were calculated for comparison, and need not be a working process.", "equation": "N–AlEt₂* + NH₃ → N–AlEt(NH₂)* + C₂H₆", "notation": "A star marks what is bound to the surface. The atoms before a grafted atom count the surface's hydrogens that its ligands have taken, and it may be bonded to more. Et is ethyl.", "surface": "AlN(10-10), with one NH₂ on each top Al and one H on each top N, carrying the product of N–H* + AlEt₃ → N–AlEt₂* + C₂H₆. Its Al atom is bonded to one N and one NH₂ of the face's own", "molecules": ["AlEt₃, triethylaluminium", "NH₃, ammonia", "C₂H₆, ethane"], "series": [{"series": "on several surfaces: first AlEt₃ monomer binds at X–H and loses Et as C₂H₆; and in this step NH₃ replaces the grafted group's Et with NH₂, releasing C₂H₆", "what_changes": "the surface", "here": "AlN(10-10), with one NH₂ on each top Al and one H on each top N"}, {"series": "on AlN(10-10), with one NH₂ on each top Al and one H on each top N: first AlL₃ binds at N–H and loses L as HL; and in this step NH₃ replaces the grafted group's L with NH₂, releasing HL", "what_changes": "the ligand L", "here": "Et"}, {"series": "on AlN(10-10), with one NH₂ on each top Al and one H on each top N: first AlEt₃ monomer binds at N–H and loses Et as C₂H₆; and in this step HY replaces the grafted group's Et with Y, releasing C₂H₆", "what_changes": "the molecule HY", "here": "NH₃"}, {"series": "on AlN(10-10), with one NH₂ on each top Al and one H on each top N: first AlEt₃ monomer binds at N–H and loses Et as C₂H₆; and in this step NH₃ replaces the grafted group's Et with NH₂, releasing C₂H₆, with or without a helper, whose own adsorption counts in energies from the gas", "what_changes": "the helping molecule", "here": "none"}], "method": {"slab": "The slab was cut from the bulk crystal, with 4 bilayers and the same ending on its back. That and the lowest 2 bilayers are held. The best arrangements from annealing with the learned potential PET-MAD-S were at most 0.01 eV lower in DFT. The cell has r²SCAN+rVV10's own lattice constants. For this record DFT relaxed all but the 72 held atoms of the slab's 158 (Al₄₉C₄H₄₅N₆₀), in a periodic cell of 10.56 by 9.95 Å at 118° (0.93 nm²) that is 32.5 Å high.", "dft": "Plane-wave PAW DFT in our DFT code, with a cutoff of 510 eV (around which the plane waves fade out), the Γ point alone, Gaussian smearing of 0.01 eV and a dipole correction. Each gas is one molecule in a box, at the same cutoff. Structures were converged on r²SCAN+rVV10's own forces, to 0.03 eV/Å unless a doubt says otherwise, by our optimiser, in which a learned potential only chooses the next point. Each energy is then a single point with a search for lower electronic states, magnetic ones included. The values in HSE06-D3(BJ), rev-vdW-DF2, RPBE and ωB97M-V are such single points on r²SCAN+rVV10's structures, and not those methods' own minima or saddles. RPBE has no dispersion term, so can put a state that dispersion binds, as it does a large adsorbed molecule, far too high.", "search": "Paths were searched with the potential PET-MAD (PET-MAD-S 1.6, learned from r²SCAN without spin), with D3(BJ) added. From 8 choices of reacting atoms it relaxed 210 poses with the bonds half made, tried to climb from 31 of them to saddles, and drove the bonds from 20 other starts, and found 24 paths, repeats included. The choices were of these sorts: at the grafted Al, with the molecule's hydrogen going straight to the Et; at the grafted Al, with the molecule's proton passed on by an NH₂ bonded to one Al; at the grafted Al, with the molecule's proton passed on by an NH₂ bonded to two Al. A second learned potential made 143 further searches for saddles and relaxed 200 poses of the adsorbed gas. The path that is given began as the second potential's proposal. 6 of the lowest paths were then tried in DFT. The record gives one that runs downhill from the gas if there is one, and otherwise the lowest, preferring those without side reactions. Each saddle has a negative curvature in DFT, and was followed down on both sides. A lower path, or another reaction altogether, may exist. Any barrier between the gas and the path's start wasn't searched for in DFT.", "zero_point_terms": "They are harmonic, from the vibrations of 19 atoms at and around the reacting bonds, with all the others held. Each is for r²SCAN+rVV10's own states, and needn't suit a method whose value is between others.", "warnings": "The optimiser's points go through the program's interface for dynamics, which can warn of a trajectory's energy whenever the search jumps to an unrelated structure. A real change of electronic state at a given structure shows against its single point, and is then listed as a doubt."}, "known_errors": ["This sort of step missed our check against measurements. Against 4 measured apparent activation energies, of silanes with silica's OH and of water with Al–CH₃, with zero-point terms added, r²SCAN+rVV10 was off by 0.27 eV on average (31% of their mean size), and too low in 2. On the same structures the error was 0.26 eV (30%) in HSE06-D3(BJ), 0.28 eV (33%) in rev-vdW-DF2, 0.48 eV (56%) in RPBE. Of 5 differences over 0.3 eV between those cases, r²SCAN+rVV10 had the right sign in 3, and was off by 0.45 eV (55%) on average. One reference was measured in supercritical CO₂, and one is our slope through two measured rates. No barrier of a metal precursor, or on a nitride, was checked. As a rough test of energies, one molecule's ligand exchanges in r²SCAN+rVV10 released this share of a whole cycle's measured heat, which includes the film's condensation: 72% for Al₂O₃.", "In 97 random steps of this kind, searched with one potential, a second search with twice the tries found a path more than 0.1 eV lower, or one with no barrier, in 16, where barriers averaged 0.9 eV. Three slower ones hadn't ended, and neither search can find a mechanism that wasn't among its routes.", "On our structures, mostly of non-metals, VASP's single points repeated 133 of r²SCAN+rVV10's barriers to 0.008 eV on average (1% of their mean size), and 159 reaction energies to 0.012 eV (1%). A finer k-mesh moved such values by under 0.01 eV on average (under 1%), and by 0.17 eV at most.", "Energies are electronic ones, extrapolated to no smearing, with no zero-point, thermal or entropy terms and no spin–orbit coupling. They hold for this slab and coverage, and the slab's size wasn't varied for this case."], "doubts": ["Some of these results are doubtful; see the notes after them."], "reacting_bonds": {"site_and_mechanism": "at the grafted Al, with the molecule's hydrogen going straight to the Et", "bonds_to_form": ["H160–C146", "Al144–N159"], "bonds_to_break": ["N159–H160", "Al144–C146"]}, "outcome": "One saddle was found on the path.", "values": [{"quantity": "barrier", "definition": "The energy of the saddle less that of the adsorbed complex. The path itself starts 0.60 eV above the latter, and no barrier between those two was calculated.", "eV": {"r²SCAN+rVV10": 1.39, "HSE06-D3(BJ)": 1.51, "rev-vdW-DF2": 1.36, "RPBE": 1.07, "ωB97M-V": 1.6}, "agreement": "The slab's 4 methods with dispersion span 0.24 eV, or 17% of r²SCAN+rVV10's value.", "zero_point_term_to_add_eV": {"r²SCAN+rVV10": -0.11}}, {"quantity": "saddle's energy from the gas", "definition": "The energy of the saddle less that of the reactants apart. It's negative where the saddle lies below the gas's level.", "eV": {"r²SCAN+rVV10": 0.96, "HSE06-D3(BJ)": 1.09, "rev-vdW-DF2": 0.98, "RPBE": 1.08, "ωB97M-V": 1.18}, "agreement": "The slab's 4 methods with dispersion agree on the sign, and span 0.22 eV, or 23% of r²SCAN+rVV10's value. RPBE, without dispersion, has the same sign as r²SCAN+rVV10.", "zero_point_term_to_add_eV": {"r²SCAN+rVV10": -0.04}}, {"quantity": "reverse barrier", "definition": "The energy of the saddle less that of the path's end.", "eV": {"r²SCAN+rVV10": 1.96, "HSE06-D3(BJ)": 2.0, "rev-vdW-DF2": 1.95, "RPBE": 2.12, "ωB97M-V": 2.11}, "agreement": "The slab's 4 methods with dispersion span 0.16 eV, or 8% of r²SCAN+rVV10's value.", "zero_point_term_to_add_eV": {"r²SCAN+rVV10": -0.09}}, {"quantity": "adsorption energy", "definition": "The energy of the adsorbed complex less that of the reactants apart. It's negative where the gas binds, before it reacts. Only places near the reacting sites were searched.", "eV": {"r²SCAN+rVV10": -0.43, "HSE06-D3(BJ)": -0.42, "rev-vdW-DF2": -0.38, "RPBE": 0.02, "ωB97M-V": -0.42}, "agreement": "The slab's 4 methods with dispersion agree on the sign, and span 0.05 eV, or 12% of r²SCAN+rVV10's value.", "zero_point_term_to_add_eV": {"r²SCAN+rVV10": 0.08}}, {"quantity": "reaction energy", "definition": "The energy of the products apart less that of the reactants apart. It's negative where the step releases energy. The surface after was relaxed from this path's end, and may not be in its lowest form.", "eV": {"r²SCAN+rVV10": -0.7, "HSE06-D3(BJ)": -0.6, "rev-vdW-DF2": -0.72, "RPBE": -1.25, "ωB97M-V": -0.61}, "agreement": "The slab's 4 methods with dispersion agree on the sign, and span 0.12 eV, or 17% of r²SCAN+rVV10's value. RPBE, without dispersion, has the same sign as r²SCAN+rVV10.", "zero_point_term_to_add_eV": {"r²SCAN+rVV10": 0.02}}, {"quantity": "reaction energy to the lowest product found", "definition": "The same equation's energy, to the lowest product of a separate search over sites and conformers, which a learned potential proposed and DFT relaxed. No path to that product was calculated. This case's series take this value. Its route or site, before it relaxed: at the grafted Al, with the molecule's proton passed on by an NH₂ bonded to one Al. In it N97 is bonded to H99, H160 and Al85; Al144 is bonded to N159, N94, N103 and C146; N159 is bonded to H162, H161 and Al144; H160 is bonded to N97.", "eV": {"r²SCAN+rVV10": -1.29, "HSE06-D3(BJ)": -1.24, "rev-vdW-DF2": -1.24, "RPBE": -1.39, "ωB97M-V": -1.23}, "agreement": "The slab's 4 methods with dispersion agree on the sign, and span 0.06 eV, or 5% of r²SCAN+rVV10's value. RPBE, without dispersion, has the same sign as r²SCAN+rVV10."}, {"quantity": "reaction energy before anything leaves", "definition": "The energy of the path's end less that of the reactants apart.", "eV": {"r²SCAN+rVV10": -1.0, "HSE06-D3(BJ)": -0.91, "rev-vdW-DF2": -0.97, "RPBE": -1.04, "ωB97M-V": -0.93}, "agreement": "The slab's 4 methods with dispersion agree on the sign, and span 0.09 eV, or 9% of r²SCAN+rVV10's value. RPBE, without dispersion, has the same sign as r²SCAN+rVV10.", "zero_point_term_to_add_eV": {"r²SCAN+rVV10": 0.06}}, {"quantity": "desorption energy of what leaves", "definition": "The energy of the products apart less that of the path's end. It includes the surface's relaxation afterwards, and no barrier to it was searched for.", "eV": {"r²SCAN+rVV10": 0.3, "HSE06-D3(BJ)": 0.31, "rev-vdW-DF2": 0.25, "RPBE": -0.21, "ωB97M-V": 0.32}, "agreement": "The slab's 4 methods with dispersion agree on the sign, and span 0.07 eV, or 23% of r²SCAN+rVV10's value. RPBE, without dispersion, has the opposite sign to r²SCAN+rVV10.", "zero_point_term_to_add_eV": {"r²SCAN+rVV10": -0.03}}], "rate_constants": {"about": "log₁₀ of rates in s⁻¹ over one saddle at one site, by harmonic transition-state theory. Each takes its method's energies, and r²SCAN+rVV10's quantum vibrations of the atoms that the zero-point terms cover, with those under 50 cm⁻¹ raised to that. The spread is that of the methods with dispersion. It isn't the whole error, since tunnelling, other paths, anharmonic motion and the other atoms' entropy are left out. None is given where a barrier is too low for the theory, or from a molecule that the method binds by under 3kT. They haven't been checked against measurements, and aren't rates of growth or etching.", "tables": [{"of": "From the gas over the saddle. It's for a free site and an ideal gas at 1 Torr, and holds while adsorbed molecules mostly desorb again. None is given where they would mostly fill the site.", "rates": [{"celsius": 100, "log10_per_second": {"r²SCAN+rVV10": -10.1, "HSE06-D3(BJ)": -11.9, "rev-vdW-DF2": -10.4, "RPBE": -11.8, "ωB97M-V": -13.2}, "spread_in_decades": 3.1}, {"celsius": 200, "log10_per_second": {"r²SCAN+rVV10": -7.5, "HSE06-D3(BJ)": -8.9, "rev-vdW-DF2": -7.8, "RPBE": -8.8, "ωB97M-V": -9.9}, "spread_in_decades": 2.4}, {"celsius": 300, "log10_per_second": {"r²SCAN+rVV10": -5.8, "HSE06-D3(BJ)": -7.0, "rev-vdW-DF2": -6.0, "RPBE": -6.9, "ωB97M-V": -7.8}, "spread_in_decades": 2.0}, {"celsius": 400, "log10_per_second": {"r²SCAN+rVV10": -4.6, "HSE06-D3(BJ)": -5.6, "rev-vdW-DF2": -4.7, "RPBE": -5.5, "ωB97M-V": -6.3}, "spread_in_decades": 1.7}]}, {"of": "From the adsorbed complex over the saddle. The molecule can desorb instead, so this doesn't rank gases by how readily they react.", "rates": [{"celsius": 100, "log10_per_second": {"r²SCAN+rVV10": -5.1, "HSE06-D3(BJ)": -6.8, "rev-vdW-DF2": -4.7, "RPBE": null, "ωB97M-V": -8.0}, "spread_in_decades": 3.3}, {"celsius": 200, "log10_per_second": {"r²SCAN+rVV10": -1.5, "HSE06-D3(BJ)": -2.8, "rev-vdW-DF2": -1.2, "RPBE": null, "ωB97M-V": -3.8}, "spread_in_decades": 2.6}, {"celsius": 300, "log10_per_second": {"r²SCAN+rVV10": 0.8, "HSE06-D3(BJ)": -0.2, "rev-vdW-DF2": 1.1, "RPBE": null, "ωB97M-V": -1.0}, "spread_in_decades": 2.1}, {"celsius": 400, "log10_per_second": {"r²SCAN+rVV10": 2.5, "HSE06-D3(BJ)": 1.6, "rev-vdW-DF2": 2.7, "RPBE": null, "ωB97M-V": 0.9}, "spread_in_decades": 1.8}]}, {"of": "Backwards from the path's end over the saddle. The molecule can desorb instead, so this doesn't rank gases by how readily they react.", "rates": [{"celsius": 100, "log10_per_second": {"r²SCAN+rVV10": -13.7, "HSE06-D3(BJ)": -14.3, "rev-vdW-DF2": -13.6, "RPBE": null, "ωB97M-V": -15.8}, "spread_in_decades": 2.2}, {"celsius": 200, "log10_per_second": {"r²SCAN+rVV10": -8.5, "HSE06-D3(BJ)": -8.9, "rev-vdW-DF2": -8.4, "RPBE": null, "ωB97M-V": -10.1}, "spread_in_decades": 1.7}, {"celsius": 300, "log10_per_second": {"r²SCAN+rVV10": -5.0, "HSE06-D3(BJ)": -5.4, "rev-vdW-DF2": -4.9, "RPBE": null, "ωB97M-V": -6.4}, "spread_in_decades": 1.5}, {"celsius": 400, "log10_per_second": {"r²SCAN+rVV10": -2.6, "HSE06-D3(BJ)": -3.0, "rev-vdW-DF2": -2.6, "RPBE": null, "ωB97M-V": -3.8}, "spread_in_decades": 1.2}]}]}, "states": {"about": "All of these are r²SCAN+rVV10's, unless a key names another method. An atom's number is its place in the cell, and a bonded neighbour is any atom within about 1.3 times the sum of the covalent radii, which at a saddle can be a mere contact. Energies count from the surface before the step, with any arriving gas far away. An imaginary wavenumber is from DFT's curvature along a direction that the optimiser's model gave, so its size is a lower limit. Stiff vibrations are the harmonic ones above 1300 cm⁻¹, of the atoms around the reacting bonds alone. A slab's gap and edges are those of the whole thin slab at its k-points, surface states and underside included, so they aren't the material's own. Where a molecule has no bound empty level, its LUMO is a state of its box. The dipole is the whole cell's, and is positive where its positive end is on top.", "in_order": [{"state": "the surface before the step", "is": "a minimum", "lengths_Å": {"Al144–C146": 2.01}, "bonded_neighbours_Å": {"Al144": "N94 1.96, N103 1.96, C146 2.01, C153 2.02", "C146": "H150 1.10, H151 1.10, C145 1.54, Al144 2.01"}, "bader_charges_e": {"Al144": 2.42, "C146": -0.62}, "gap_eV": {"r²SCAN+rVV10": 4.19, "HSE06-D3(BJ)": 4.94}, "band_edges_from_the_vacuum_eV": {"r²SCAN+rVV10": {"highest_filled": -5.56, "lowest_empty": -1.38}, "HSE06-D3(BJ)": {"highest_filled": -6.2, "lowest_empty": -1.27}}, "dipole_e_Å": -0.15}, {"state": "the arriving gas", "is": "a molecule of NH₃", "lengths_Å": {"N159–H160": 1.01}, "stiff_vibrations_per_cm": [1669, 1671, 3472, 3592, 3593], "bonded_neighbours_Å": {"N159": "H161 1.01, H160 1.01, H162 1.01", "H160": "N159 1.01"}, "bader_charges_e": {"N159": -1.05, "H160": 0.35}, "homo_lumo_gap_eV": {"r²SCAN+rVV10": 6.23, "HSE06-D3(BJ)": 6.76}}, {"state": "the adsorbed complex", "is": "a minimum off the path, the lowest that was found with the gas whole, which may lie at another site", "energy_eV": -0.43, "lengths_Å": {"N159–H160": 1.02, "N159–H111": 2.18, "H160–N112": 2.39}, "bonded_neighbours_Å": {"H111": "N109 1.02", "N112": "H114 1.01, H113 1.02, Al90 1.85", "N159": "H162 1.01, H161 1.02, H160 1.02", "H160": "N159 1.02"}, "bader_charges_e": {"H111": 0.39, "N112": -1.54, "N159": -1.11, "H160": 0.39, "sum over the atoms from the gas": 0.01}, "gap_eV": {"r²SCAN+rVV10": 4.17, "HSE06-D3(BJ)": 4.91}, "dipole_e_Å": -0.04}, {"state": "the path's start", "is": "a minimum", "energy_eV": 0.17, "lengths_Å": {"H160–C146": 2.76, "Al144–N159": 2.05, "N159–H160": 1.02, "Al144–C146": 2.03}, "other_bonds_since_the_reactants": "N97–Al144 formed, and N94–Al144 parted"}, {"state": "the saddle", "is": "a saddle", "energy_eV": 0.96, "lengths_Å": {"H160–C146": 1.54, "Al144–N159": 1.94, "N159–H160": 1.2, "Al144–C146": 2.39}, "angles_deg": {"N159–H160–C146": 155, "Al144–C146–H160": 53, "H160–N159–Al144": 70, "C146–Al144–N159": 76}, "imaginary_wavenumber_per_cm": 1097, "bonded_neighbours_Å": {"Al144": "H160 1.90, N103 1.92, N159 1.94, N97 2.06, C153 1.99, C146 2.39", "C146": "H151 1.10, H150 1.10, C145 1.53, Al144 2.39", "N159": "H162 1.01, H161 1.02, H160 1.20, Al144 1.94", "H160": "N159 1.20, Al144 1.90"}, "bader_charges_e": {"Al144": 2.48, "C146": -0.44, "N159": -1.42, "H160": 0.41}, "gap_eV": {"r²SCAN+rVV10": 3.3, "HSE06-D3(BJ)": 4.03}, "dipole_e_Å": -0.12, "other_bonds_since_the_reactants": "N97–Al144 formed, and N94–Al144 parted"}, {"state": "the path's end", "is": "a minimum", "energy_eV": -1.0, "lengths_Å": {"H160–C146": 1.09, "Al144–N159": 1.81, "N159–H160": 2.99, "Al144–C146": 4.02}, "bonded_neighbours_Å": {"Al144": "N159 1.81, N103 1.92, N97 1.95, C153 1.98", "C146": "H160 1.09, H151 1.09, H150 1.09, C145 1.52", "N159": "H162 1.01, H161 1.02, Al144 1.81", "H160": "C146 1.09"}, "bader_charges_e": {"Al144": 2.48, "C146": 0.05, "N159": -1.57, "H160": 0.0}, "gap_eV": {"r²SCAN+rVV10": 3.9, "HSE06-D3(BJ)": 4.67}, "dipole_e_Å": 0.05, "other_bonds_since_the_reactants": "N97–Al144 formed, and N94–Al144 parted"}, {"state": "the surface after the step", "is": "a minimum", "lengths_Å": {"Al144–N159": 1.8}, "bonded_neighbours_Å": {"Al144": "N159 1.80, N103 1.92, N97 1.95, C153 1.97", "N159": "H162 1.01, H161 1.01, Al144 1.80"}, "bader_charges_e": {"Al144": 2.48, "N159": -1.58}, "gap_eV": {"r²SCAN+rVV10": 3.8, "HSE06-D3(BJ)": 4.54}, "band_edges_from_the_vacuum_eV": {"r²SCAN+rVV10": {"highest_filled": -5.25, "lowest_empty": -1.45}, "HSE06-D3(BJ)": {"highest_filled": -5.83, "lowest_empty": -1.29}}, "dipole_e_Å": -0.01, "other_bonds_since_the_reactants": "N97–Al144 formed, and N94–Al144 parted"}, {"state": "the leaving gas", "is": "a molecule of C₂H₆", "lengths_Å": {"H160–C146": 1.09}, "bonded_neighbours_Å": {"C146": "H150 1.09, H160 1.09, H151 1.09, C145 1.52", "H160": "C146 1.09"}, "bader_charges_e": {"C146": 0.06, "H160": -0.02}, "homo_lumo_gap_eV": {"r²SCAN+rVV10": 8.37, "HSE06-D3(BJ)": 8.77}}]}, "structures": {"about": "Positions in Å of the reacting groups and the atoms that hold them, with the vacuum along +z. The slab is periodic in its plane, so two bonded atoms may be printed a cell apart. The minima and saddles are r²SCAN+rVV10's.", "the path's start": "N97 -1.75 7.20 19.35; N103 0.93 8.20 19.28; Al144 -0.27 8.34 20.78; C145 1.06 11.06 21.39; C146 0.87 9.62 21.87; H147 0.17 11.68 21.59; H148 1.90 11.59 21.85; H149 1.21 11.13 20.30; H150 1.85 9.13 21.93; H151 0.53 9.65 22.92; C153 -0.38 6.74 21.99; N159 -1.76 9.75 20.77; H160 -1.87 10.01 21.75; H161 -1.48 10.63 20.30; H162 -2.71 9.58 20.41", "the saddle": "N97 -1.76 7.06 19.35; N103 0.89 8.17 19.26; Al144 -0.50 8.12 20.59; C145 1.13 11.08 21.37; C146 0.75 9.69 21.89; H147 0.37 11.82 21.64; H148 2.09 11.46 21.74; H149 1.17 11.10 20.27; H150 1.59 9.00 21.76; H151 0.61 9.73 22.98; C153 -0.35 6.75 22.02; N159 -1.69 9.64 20.77; H160 -0.74 9.76 21.51; H161 -1.64 10.47 20.17; H162 -2.64 9.55 21.12", "the path's end": "N97 -1.86 6.98 19.33; N103 0.83 8.17 19.28; Al144 -0.68 8.04 20.46; C145 1.59 11.68 21.57; C146 1.76 10.49 22.51; H147 0.94 12.44 22.00; H148 2.55 12.16 21.36; H149 1.14 11.37 20.62; H150 2.43 9.74 22.09; H151 2.18 10.81 23.47; C153 -0.22 6.86 21.98; N159 -1.43 9.66 20.74; H160 0.80 10.01 22.70; H161 -1.20 10.54 20.28; H162 -1.85 9.88 21.63"}, "notes_on_the_results": {"doubts": ["The path's start lies 0.60 eV above the adsorbed complex. No path up to it was converged, so a higher saddle may lie there. Or a much easier way may start from that complex."]}, "run_times": ["search for the lowest product with the learned potential PET-MAD and D3(BJ), 2 runs (162 to 166 atoms): 977 to 1,220 s each on 16 vCPUs (AMD EPYC).", "first guesses at the step's saddles with the learned potential PET-MAD and D3(BJ), 2 runs (162 to 166 atoms): 471 to 1,119 s each on 16 vCPUs (AMD EPYC, Intel Xeon).", "relaxations with a learned potential, and not DFT, 3 runs (154 to 162 atoms): 46 to 84 s each on one shared H100.", "checks of the proposed structures with the learned potential PET-MAD and D3(BJ), 3 runs (162 to 166 atoms): 73 to 1,267 s each on 8 vCPUs (AMD EPYC, Intel Xeon).", "r²SCAN+rVV10 relaxation in our DFT code, with the learned potential PET-MAD choosing the steps, 16 runs (144 to 162 atoms): 33 to 114 s each on 16 vCPUs (AMD EPYC, Intel Xeon).", "r²SCAN+rVV10 single point in our DFT code, with a search for lower electronic states, 19 runs (144 to 162 atoms): 32 to 90 s each on 16 vCPUs (AMD EPYC).", "r²SCAN+rVV10 relaxation of a molecule in our DFT code, with the learned potential PET-MAD choosing the steps, 4 runs (4 to 22 atoms): 14 to 42 s each on 8 vCPUs (AMD EPYC).", "r²SCAN+rVV10 single point of a molecule in our DFT code, with a search for lower electronic states, 4 runs (4 to 22 atoms): 13 to 35 s each on 8 vCPUs (AMD EPYC).", "search for the step's paths with the learned potential PET-MAD and D3(BJ) (162 atoms): 15,250 s on 16 vCPUs (AMD EPYC).", "searches for saddles and their ends with a learned potential, and not DFT, 3 runs (162 atoms): 31 to 635 s each on one shared H100.", "turning groups about their bonds, with no energies: 4 s on 4 vCPUs (AMD EPYC).", "r²SCAN+rVV10 search for saddles and their ends in our DFT code, with the learned potential PET-MAD choosing the steps (162 atoms): 770 s on 16 vCPUs (AMD EPYC).", "rev-vdW-DF2 single point in our DFT code, with a search for lower electronic states, 2 runs (154 to 158 atoms): 57 to 67 s each on 16 vCPUs (AMD EPYC, Intel Xeon).", "RPBE single point in our DFT code, with a search for lower electronic states, 2 runs (154 to 158 atoms): 27 to 45 s each on 16 vCPUs (AMD EPYC).", "HSE06-D3(BJ) single point in our DFT code, with a search for lower electronic states, 2 runs (154 to 158 atoms): 15 to 18 s each on one H200.", "ωB97M-V single point in our DFT code, with a search for lower electronic states, 2 runs (154 to 158 atoms): 25 to 32 s each on one H200.", "rev-vdW-DF2 single point of a molecule in our DFT code, with a search for lower electronic states, 2 runs (4 to 8 atoms): 10 to 11 s each on 8 vCPUs (AMD EPYC).", "RPBE single point of a molecule in our DFT code, with a search for lower electronic states, 2 runs (4 to 8 atoms): 7 s each on 8 vCPUs (AMD EPYC).", "HSE06-D3(BJ) single point of a molecule in our DFT code, with a search for lower electronic states, 2 runs (4 to 8 atoms): 13 to 15 s each on 8 vCPUs (AMD EPYC).", "ωB97M-V single point of a molecule in our DFT code, with a search for lower electronic states, 2 runs (4 to 8 atoms): 34 to 38 s each on 8 vCPUs (AMD EPYC).", "rev-vdW-DF2 single points on 4 structures in our DFT code, with a search for lower electronic states (162 atoms): 207 s on 16 vCPUs (AMD EPYC).", "RPBE single points on 4 structures in our DFT code, with a search for lower electronic states (162 atoms): 117 s on 16 vCPUs (AMD EPYC).", "HSE06-D3(BJ) single points on 4 structures in our DFT code, with a search for lower electronic states (162 atoms): 63 s on one H200.", "ωB97M-V single points on 4 structures in our DFT code, with a search for lower electronic states (162 atoms): 87 s on one H200.", "r²SCAN+rVV10 force constants by finite differences in our DFT code, 5 runs (154 to 162 atoms): 478 to 1,203 s each on 16 vCPUs (AMD EPYC, Intel Xeon).", "r²SCAN+rVV10 force constants by finite differences in our DFT code, 2 runs (4 to 8 atoms): 47 to 99 s each on 8 vCPUs (AMD EPYC)."]}